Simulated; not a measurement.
{"formula": "Nb2Ni9Pd", "space_group": "P4/mmm", "property": "magnetic ground state among collinear orders", "method": {"name": "r²SCAN", "program": "dft", "known_error": "On metals of V to Ni other than oxides and halides in our tests, it told rightly whether a magnet has a net moment or is an antiferromagnet in 82 of 96, made strong magnets' net moments 14% too large on average, and gave moments to 13 of 22 that have no magnetic order. Its competing phases and elements may have used any of our builds. Put on one zero, their energies agreed within 0.13 meV per atom in nine of ten, but about one magnetic run in fifty ended in another state."}, "notes": ["The moments are spins alone, and a site's is that within a sphere whose radius is about 0.4 of its atom's shortest bond.", "A label such as Ni1 counts that element's sites, in the structure's order.", "Plain r²SCAN's moments in the antiferromagnetic metals that we tested were about right where the measured ones are large, but 1 to 2 μB too high where those are about 2 μB or less. Plain r²SCAN also gives moments, small or large, to many metals that have no magnetic order."], "caution": "Some of these results are doubtful; see the notes after them.", "values": {"magnetic_order": "antiferromagnetic", "kind_of_order_is_decided_in_this_method": true, "net_moment_μB_per_formula_unit": 0.0, "site_moments_μB": {"Ni1": [0.6, -0.6]}, "list_of_orders": [{"order": "the ground state's order (spins opposed in half of the Ni1–Ni1 pairs at 3.63 Å and all at 10.86 Å)", "energy_meV_per_magnetic_atom": -11.2}, {"order": "spins opposed in all of the Ni1–Ni1 pairs at 3.63 Å and all at 10.86 Å (0.3 μB on Ni)", "energy_meV_per_magnetic_atom": -3.1}, {"order": "spins opposed in half of the Ni1–Ni1 pairs at 3.63 Å and none at 10.86 Å", "energy_meV_per_magnetic_atom": -1.5}, {"order": "no moments", "energy_meV_per_magnetic_atom": 0}]}, "structure": {"cell": {"a": 3.629, "c": 10.859}, "sites": [["Nb", "2g", 0, 0, 0.3263], ["Ni", "1c", 0.5, 0.5, 0], ["Ni", "2e", 0, 0.5, 0.5], ["Ni", "2h", 0.5, 0.5, 0.3364], ["Ni", "4i", 0, 0.5, 0.1699], ["Pd", "1a", 0, 0, 0]], "relaxed_in": "r²SCAN", "starting_structure": "a calculated one from the Alexandria database"}, "ground_state": {"method": "r²SCAN", "program": "dft", "energy_above_hull_meV_per_atom": 84}, "notes_on_the_results": {"notes": ["By their coarse meshes of k-points, the list's energies can be several meV off.", "Spins are opposed in half of the Ni1–Ni1 pairs at 3.63 Å and in all at 5.13 Å. The spins form alternating (101) layers, 3.4 Å apart. Only some starts reach its moments, and DFT often gives such a metal moments that the real one lacks, so this one's may not be real.", "This is the lowest state found from nine collinear starts. The list's distances and energies, per magnetic atom, are from rougher runs with fewer k-points, on the structure relaxed from parallel spins. With the full k-points, and relaxed only where that promised a gain, this state lies 11.5 meV per magnetic atom below the state without moments. Relaxing this order promised next to no gain, so its structure is the one to which the parallel start relaxed. The atoms that count as magnetic here are 1/9 of the Ni."]}}